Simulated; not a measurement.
{"formula": "Zn2TeS", "space_group": "P-4m2", "property": "Pockels effect", "method": {"name": "r²SCAN perturbation theory for χ⁽²⁾, the Raman tensors, the Born charges and the vibrations at Γ, in a clamped cell at 0 K and at low optical frequency", "program": "The DFT code, with our own scripts for combining those by Veithen, Gonze and Ghosez's formula", "known_error": "In our tests on three crystals whose gaps in r²SCAN are under 1.5 eV, CdSe's r was 0.9 times the measured one, GaAs's 1.4 times, and CuCl's had the wrong sign."}, "notes": ["r is in Voigt's notation, with x, y and z along a, b and c. Symmetry gives the entries that aren't listed, and all change sign in the inverted crystal.", "Each largest value is over all polarisations of the light and directions of the field. The field's sense, which isn't given, is the one that makes r positive, and its parts' signs follow that.", "A field E changes the refractive index n by −n³rE/2.", "The values leave out spin–orbit coupling.", "The remaining notes are on the crystal's structure and ground state.", "The gap in r²SCAN is typically 20 to 30% too narrow, by our tests.", "With spin–orbit coupling a gap in r²SCAN is usually too narrow, so it needn't be nearer the real one than the gap without."], "values": {"largest_r_pm_per_V": 2.6, "largest_n3r_pm_per_V": 45.4, "largest_n3r_over_the_permittivity_along_the_field_pm_per_V": 4.52, "of_the_largest_r": {"light_polarised": "at θ = 54° from z and φ = 0° from x", "field": "at θ = 57° from z and φ = 0° from x", "electrons_part_pm_per_V": 2.35, "ions_part_pm_per_V": 0.25, "clamped_permittivity_along_the_field": 10.0, "vibrations_that_give_most": [{"frequency_cm-1": 251, "part_pm_per_V": 0.2, "kinetic_energy": "79% on S and 20% on Zn"}, {"frequency_cm-1": 263, "part_pm_per_V": 0.12, "kinetic_energy": "87% on S and 11% on Zn"}, {"frequency_cm-1": 180, "part_pm_per_V": -0.07, "kinetic_energy": "54% on Te and 44% on Zn"}]}, "r_pm_per_V": {"r51": -2.28, "r13": -2.2}, "electrons_parts_pm_per_V": {"r51": -2.04, "r13": -2.04}, "ions_parts_pm_per_V": {"r51": -0.24, "r13": -0.16}, "refractive_indices_for_light_polarised": {"across c": 2.595, "along c": 2.591}}, "structure": {"cell": {"a": 4.081, "c": 5.728}, "sites": [["Zn", "2g", 0, 0.5, 0.2813], ["Te", "1a", 0, 0, 0], ["S", "1c", 0.5, 0.5, 0.5]], "relaxed_in": "r²SCAN", "starting_structure": "a calculated one from the Open Quantum Materials Database"}, "ground_state": {"method": "r²SCAN", "program": "dft", "energy_above_hull_meV_per_atom": 68, "magnetic_order": "none"}, "notes_on_the_results": {"notes": ["The electrons' response keeps r²SCAN's own gap, which is about 1.4 eV on its k-mesh, though a mesh can miss the band edges. The cell is clamped, as above its acoustic resonances, so the part that a piezoelectric strain adds is left out.", "The product n³r is largest for about the same light and field as r.", "The ratio of n³r to the clamped permittivity along the field is largest for about the same light and field as r."]}, "run_times": {"this_property": ["r²SCAN DFPT Raman tensors and χ⁽²⁾ with their ground state (4 atoms, 144 k-points, 1,152-point k-mesh for the density and further k-points of its own for the field's response): 1.8 min on 16 vCPUs (AMD EPYC).", "r²SCAN DFPT Γ-point phonons, permittivity and Born charges with their ground state (4 atoms, 256 k-points, 864-point k-mesh for the density and further k-points of its own for the field's response): 86 s on 4 vCPUs (Intel Xeon).", "Together these used 34 vCPU-minutes."]}}